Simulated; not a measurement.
{"title": "Dissociative adsorption, on bare Mo(110): H₂ dissociates at a bond to H", "sort": "dissociative adsorption", "process": "Steps of this sort occur in chemical vapour and atomic layer deposition. These molecules and this surface are one of many combinations that were calculated for comparison, and need not be a working process.", "equation": "H₂ → H* + H*", "notation": "A star marks what is bound to the surface.", "surface": "bare Mo(110)", "molecules": ["H₂, hydrogen"], "series": [{"series": "on several surfaces: H₂ dissociates at a bond to H", "what_changes": "the surface", "here": "bare Mo(110)"}, {"series": "on bare Mo(110): HY dissociates at a bond to H", "what_changes": "the molecule HY", "here": "H₂"}], "method": {"slab": "The slab was cut from the bulk crystal, with 4 atomic layers. The lowest 2 are held at the bulk's places. The cell has r²SCAN+rVV10's own lattice constants. For this record DFT relaxed all but the 32 held atoms of the slab's 64 (Mo₆₄), in a periodic cell of 10.89 by 10.89 Å at 109° (1.12 nm²) that is 22.5 Å high.", "dft": "Plane-wave PAW DFT in our DFT code, with a cutoff of 510 eV (around which the plane waves fade out), a 3×3 mesh of k-points centred on Γ, Gaussian smearing of 0.2 eV and a dipole correction. Each gas is one molecule in a box, at the same cutoff. Structures were converged on r²SCAN+rVV10's own forces, to 0.03 eV/Å unless a doubt says otherwise, by our optimiser, in which a learned potential only chooses the next point. Each energy is then a single point with a search for lower electronic states, magnetic ones included. The values in rev-vdW-DF2 and RPBE are such single points on r²SCAN+rVV10's structures, and not those methods' own minima or saddles. RPBE has no dispersion term, so can put a state that dispersion binds, as it does a large adsorbed molecule, far too high.", "search": "Paths were searched with the potential PET-MAD (PET-MAD-S 1.6, learned from r²SCAN without spin), with D3(BJ) added. From 2 choices of reacting atoms it relaxed 207 poses with the bonds half made, tried to climb from 23 of them to saddles, and drove the bonds from 20 other starts, and found 27 paths, repeats included. The choices were of these sorts: over one Mo atom; with the molecule's H brought to a Mo atom bonded to ten Mo, and its H to a Mo atom bonded to ten Mo. A second learned potential made 131 further searches for saddles and relaxed 200 poses of the adsorbed gas. 7 of the lowest paths were then tried in DFT. The record gives one that runs downhill from the gas if there is one, and otherwise the lowest, preferring those without side reactions. Each saddle has a negative curvature in DFT, and was followed down on both sides. A lower path, or another reaction altogether, may exist. Any barrier between the gas and the path's start wasn't searched for in DFT.", "zero_point_terms": "They are harmonic, from the vibrations of 3 atoms at and around the reacting bonds, with all the others held. Each is for r²SCAN+rVV10's own states, and needn't suit a method whose value is between others.", "warnings": "The optimiser's points go through the program's interface for dynamics, which can warn of a trajectory's energy whenever the search jumps to an unrelated structure. A real change of electronic state at a given structure shows against its single point, and is then listed as a doubt."}, "known_errors": ["This sort of step missed our check against measurements. Against 10 barriers from the gas to the dissociation of H₂, CH₄ and NH₃ on elemental metals, derived from experiments, r²SCAN+rVV10 was off by 0.34 eV on average (55% of their mean size), and too low in 9. Of 24 differences over 0.3 eV between those cases, r²SCAN+rVV10 had the right sign in 24, and was off by 0.26 eV (35%) on average. Most of the references are for a rigid face, where ours relaxes. That of H₂ on Ru is on the way in from the gas, where ours is a later saddle. No precursor was checked.", "In 97 random steps of this kind, searched with one potential, a second search with twice the tries found a path more than 0.1 eV lower, or one with no barrier, in 16, where barriers averaged 0.9 eV. Three slower ones hadn't ended, and neither search can find a mechanism that wasn't among its routes.", "On our structures, mostly of non-metals, VASP's single points repeated 133 of r²SCAN+rVV10's barriers to 0.008 eV on average (1% of their mean size), and 159 reaction energies to 0.012 eV (1%). A finer k-mesh moved such values by under 0.01 eV on average (under 1%), and by 0.17 eV at most.", "Energies are electronic ones, extrapolated to no smearing, with no zero-point, thermal or entropy terms and no spin–orbit coupling. They hold for this slab and coverage, and the slab's size wasn't varied for this case."], "reacting_bonds": {"site_and_mechanism": "over one Mo atom", "bonds_to_break": ["H66–H65"], "pairs_that_the_search_drew_together": ["H66–Mo52", "H65–Mo52"]}, "outcome": "One saddle was found on the path.", "values": [{"quantity": "barrier", "definition": "The energy of the saddle less that of the path's start.", "eV": {"r²SCAN+rVV10": 0.04, "rev-vdW-DF2": 0.06, "RPBE": 0.06}, "agreement": "The slab's 2 methods with dispersion span 0.02 eV.", "zero_point_term_to_add_eV": {"r²SCAN+rVV10": -0.08}}, {"quantity": "saddle's energy from the gas", "definition": "The energy of the saddle less that of the reactants apart. It's negative where the saddle lies below the gas's level.", "eV": {"r²SCAN+rVV10": -0.45, "rev-vdW-DF2": -0.34, "RPBE": -0.14}, "agreement": "The slab's 2 methods with dispersion agree on the sign, and span 0.11 eV, or 24% of r²SCAN+rVV10's value. RPBE, without dispersion, has the same sign as r²SCAN+rVV10.", "zero_point_term_to_add_eV": {"r²SCAN+rVV10": 0.0}}, {"quantity": "reverse barrier", "definition": "The energy of the saddle less that of the path's end.", "eV": {"r²SCAN+rVV10": 1.18, "rev-vdW-DF2": 1.07, "RPBE": 1.02}, "agreement": "The slab's 2 methods with dispersion span 0.11 eV, or 9% of r²SCAN+rVV10's value.", "zero_point_term_to_add_eV": {"r²SCAN+rVV10": -0.07}}, {"quantity": "adsorption energy", "definition": "The energy of the path's start less that of the reactants apart. It's negative where the gas binds, before it reacts. Only places near the reacting sites were searched.", "eV": {"r²SCAN+rVV10": -0.5, "rev-vdW-DF2": -0.4, "RPBE": -0.2}, "agreement": "The slab's 2 methods with dispersion agree on the sign, and span 0.10 eV, or 20% of r²SCAN+rVV10's value. RPBE, without dispersion, has the same sign as r²SCAN+rVV10.", "zero_point_term_to_add_eV": {"r²SCAN+rVV10": 0.08}}, {"quantity": "reaction energy", "definition": "The energy of the path's end less that of the reactants apart. It's negative where the step releases energy. The product is the minimum in which this path ends, and may not be the lowest.", "eV": {"r²SCAN+rVV10": -1.63, "rev-vdW-DF2": -1.41, "RPBE": -1.16}, "agreement": "The slab's 2 methods with dispersion agree on the sign, and span 0.22 eV, or 13% of r²SCAN+rVV10's value. RPBE, without dispersion, has the same sign as r²SCAN+rVV10.", "zero_point_term_to_add_eV": {"r²SCAN+rVV10": 0.07}}], "rate_constants": {"about": "log₁₀ of rates in s⁻¹ over one saddle at one site, by harmonic transition-state theory. Each takes its method's energies, and r²SCAN+rVV10's quantum vibrations of the atoms that the zero-point terms cover, with those under 50 cm⁻¹ raised to that. The spread is that of the methods with dispersion. It isn't the whole error, since tunnelling, other paths, anharmonic motion and the other atoms' entropy are left out. None is given where a barrier is too low for the theory, or from a molecule that the method binds by under 3kT. They haven't been checked against measurements, and aren't rates of growth or etching.", "tables": [{"of": "Backwards from the path's end over the saddle.", "rates": [{"celsius": 100, "log10_per_second": {"r²SCAN+rVV10": -1.4, "rev-vdW-DF2": 0.0, "RPBE": 0.7}, "spread_in_decades": 1.4}, {"celsius": 200, "log10_per_second": {"r²SCAN+rVV10": 1.9, "rev-vdW-DF2": 3.0, "RPBE": 3.6}, "spread_in_decades": 1.1}, {"celsius": 300, "log10_per_second": {"r²SCAN+rVV10": 4.1, "rev-vdW-DF2": 5.0, "RPBE": 5.5}, "spread_in_decades": 0.9}, {"celsius": 400, "log10_per_second": {"r²SCAN+rVV10": 5.6, "rev-vdW-DF2": 6.4, "RPBE": 6.8}, "spread_in_decades": 0.8}]}]}, "notes": ["A separate search over sites and conformers found no product of this equation alone that lies more than 0.05 eV below this path's.", "In the potential, 5 of the 27 paths that were found reached the product with no saddle."], "states": {"about": "All of these are r²SCAN+rVV10's, unless a key names another method. An atom's number is its place in the cell, and a bonded neighbour is any atom within about 1.3 times the sum of the covalent radii, which at a saddle can be a mere contact. Energies count from the surface before the step, with any arriving gas far away. An imaginary wavenumber is from DFT's curvature along a direction that the optimiser's model gave, so its size is a lower limit. Stiff vibrations are the harmonic ones above 1300 cm⁻¹, of the atoms around the reacting bonds alone. Where a molecule has no bound empty level, its LUMO is a state of its box. A d band's centre is taken from 10 eV below the Fermi level to 5 eV above. The dipole is the whole cell's, and is positive where its positive end is on top.", "in_order": [{"state": "the surface before the step", "is": "a minimum", "bonded_neighbours_Å": {"Mo52": "10 Mo at 2.65 to 3.14"}, "bader_charges_e": {"Mo52": -0.07}, "work_function_eV": 4.74, "d_band_centres_from_the_fermi_level_eV": {"Mo52": -0.34}, "dipole_e_Å": 0.08}, {"state": "the arriving gas", "is": "a molecule of H₂", "lengths_Å": {"H66–H65": 0.74}, "stiff_vibrations_per_cm": [4432], "bonded_neighbours_Å": {"H65": "H66 0.74", "H66": "H65 0.74"}, "bader_charges_e": {"H65": 0.0, "H66": 0.0}, "homo_lumo_gap_eV": {"r²SCAN+rVV10": 10.91}}, {"state": "the path's start", "is": "a minimum", "energy_eV": -0.5, "lengths_Å": {"H66–H65": 0.87, "H66–Mo52": 1.88, "H65–Mo52": 1.89}, "stiff_vibrations_per_cm": [1579, 2534], "bonded_neighbours_Å": {"Mo52": "H66 1.88, H65 1.89, 10 Mo at 2.72 to 3.15", "H65": "H66 0.87, Mo52 1.89", "H66": "H65 0.87, Mo52 1.88"}, "bader_charges_e": {"Mo52": 0.09, "H65": -0.09, "H66": -0.09, "sum over the atoms from the gas": -0.17}, "work_function_eV": 4.61, "dipole_e_Å": 0.15}, {"state": "the saddle", "is": "a saddle", "energy_eV": -0.45, "lengths_Å": {"H66–H65": 1.04, "H66–Mo52": 1.81, "H65–Mo52": 1.81}, "imaginary_wavenumber_per_cm": 691, "stiff_vibrations_per_cm": [1693, 1755], "bonded_neighbours_Å": {"Mo52": "H65 1.81, H66 1.81, 10 Mo at 2.68 to 3.19", "H65": "Mo52 1.81", "H66": "Mo52 1.81"}, "bader_charges_e": {"Mo52": 0.15, "H65": -0.17, "H66": -0.17, "sum over the atoms from the gas": -0.33}, "work_function_eV": 4.67, "dipole_e_Å": 0.11}, {"state": "the path's end", "is": "a minimum", "energy_eV": -1.63, "lengths_Å": {"H66–H65": 3.16, "H66–Mo52": 1.93, "H65–Mo52": 1.93}, "bonded_neighbours_Å": {"Mo52": "H65 1.93, H66 1.93, 10 Mo at 2.66 to 3.14", "H65": "Mo52 1.93, Mo64 2.03, Mo49 2.03", "H66": "Mo52 1.93, Mo51 2.03, Mo56 2.03"}, "bader_charges_e": {"Mo52": 0.3, "H65": -0.49, "H66": -0.49, "sum over the atoms from the gas": -0.98}, "work_function_eV": 4.74, "dipole_e_Å": 0.07, "other_bonds_since_the_reactants": "Mo49–H65, Mo51–H66, Mo56–H66 and Mo64–H65 formed"}]}, "structures": {"about": "Positions in Å of the reacting groups and the atoms that hold them, with the vacuum along +z. The slab is periodic in its plane, so two bonded atoms may be printed a cell apart. The minima and saddles are r²SCAN+rVV10's.", "the path's start": "Mo49 3.62 5.15 12.58; Mo51 5.45 -0.01 12.59; Mo52 4.54 2.56 12.65; Mo56 7.27 2.56 12.59; Mo64 1.80 2.57 12.59; H65 4.14 2.77 14.48; H66 4.91 2.38 14.49", "the saddle": "Mo49 3.62 5.14 12.59; Mo51 5.46 0.00 12.61; Mo52 4.50 2.52 12.66; Mo56 7.28 2.56 12.58; Mo64 1.81 2.57 12.61; H65 3.88 2.45 14.35; H66 4.67 1.78 14.30", "the path's end": "Mo49 3.62 5.14 12.61; Mo51 5.46 0.00 12.61; Mo52 4.54 2.57 12.61; Mo56 7.27 2.56 12.61; Mo64 1.81 2.58 12.61; H65 3.25 3.48 13.72; H66 5.83 1.66 13.72"}, "run_times": ["search for the step's paths with the learned potential PET-MAD and D3(BJ) (66 atoms): 616 s on 16 vCPUs (Intel Xeon).", "first guesses at the step's saddles with the learned potential PET-MAD and D3(BJ) (66 atoms): 159 s on 16 vCPUs (AMD EPYC).", "searches for saddles and their ends with a learned potential, and not DFT, 3 runs (66 atoms): 10 to 72 s each on one shared H100.", "turning groups about their bonds, with no energies: 2 s on 4 vCPUs (AMD EPYC).", "relaxations with a learned potential, and not DFT, 2 runs (66 atoms): 9 to 19 s each on one shared H100.", "checks of the proposed structures with the learned potential PET-MAD and D3(BJ), 2 runs (66 atoms): 25 to 111 s each on 8 vCPUs (AMD EPYC).", "r²SCAN+rVV10 relaxation in our DFT code, with the learned potential PET-MAD choosing the steps, 8 runs (64 to 66 atoms): 86 to 298 s each on 16 vCPUs (AMD EPYC, Intel Xeon).", "r²SCAN+rVV10 single point in our DFT code, with a search for lower electronic states, 11 runs (64 to 66 atoms): 440 to 997 s each on 16 vCPUs (AMD EPYC).", "r²SCAN+rVV10 relaxation of a molecule in our DFT code, with the learned potential PET-MAD choosing the steps (2 atoms): 11 s on 8 vCPUs (AMD EPYC).", "r²SCAN+rVV10 single point of a molecule in our DFT code, with a search for lower electronic states (2 atoms): 13 s on 8 vCPUs (AMD EPYC).", "r²SCAN+rVV10 search for saddles and their ends in our DFT code, with the learned potential PET-MAD choosing the steps (66 atoms): 4,985 s on 16 vCPUs (Intel Xeon).", "search for the lowest product with the learned potential PET-MAD and D3(BJ) (66 atoms): 260 s on 16 vCPUs (AMD EPYC).", "rev-vdW-DF2 single point of a molecule in our DFT code, with a search for lower electronic states (2 atoms): 9 s on 8 vCPUs (AMD EPYC).", "RPBE single point of a molecule in our DFT code, with a search for lower electronic states (2 atoms): 5 s on 8 vCPUs (AMD EPYC).", "rev-vdW-DF2 single point in our DFT code, with a search for lower electronic states (64 atoms): 292 s on 16 vCPUs (AMD EPYC).", "RPBE single point in our DFT code, with a search for lower electronic states (64 atoms): 344 s on 16 vCPUs (AMD EPYC).", "rev-vdW-DF2 single points on 3 structures in our DFT code, with a search for lower electronic states (66 atoms): 1,162 s on 16 vCPUs (AMD EPYC).", "RPBE single points on 3 structures in our DFT code, with a search for lower electronic states (66 atoms): 978 s on 16 vCPUs (AMD EPYC).", "r²SCAN+rVV10 force constants by finite differences in our DFT code, 4 runs (64 to 66 atoms): 189 to 682 s each on 16 vCPUs (AMD EPYC).", "r²SCAN+rVV10 force constants by finite differences in our DFT code (2 atoms): 19 s on 8 vCPUs (AMD EPYC)."]}